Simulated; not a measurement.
{"formula": "La2AgAlS5", "space_group": "Cmc2_1", "property": "piezoelectric response", "method": {"name": "r²SCAN, from the Berry phases and stresses of strained cells, the Born charges and the vibrations at Γ, at 0 K", "program": "dft", "known_error": "In our tests of r²SCAN on three crystals like wurtzite, d₃₃ was 2 to 20% from the measured one, and a soft crystal's coefficients, or those whose electrons' and atoms' parts largely cancel, can be much further off."}, "notes": ["The coefficients are the independent ones of one domain, in Voigt's notation, with x along a and y in the plane of a and b. e is for a held strain, and d for a free crystal. Both change sign in the inverted crystal.", "The remaining notes are on the crystal's structure and ground state.", "r²SCAN puts Cu's and Ag's filled d levels too high, so such a compound's gap is typically 0.6 to 1.1 eV too narrow, and can close."], "structure": {"cell": {"a": 3.964, "b": 17.473, "c": 11.483}, "sites": [["Ag", "4a", 0, 0.2247, 0], ["La", "4a", 0, 0.1217, 0.3403], ["La", "4a", 0, 0.1279, 0.7221], ["Al", "4a", 0, 0.4332, 0.5742], ["S", "4a", 0, 0.0417, 0.9756], ["S", "4a", 0, 0.293, 0.3481], ["S", "4a", 0, 0.3189, 0.6644], ["S", "4a", 0, 0.3673, 0.0259], ["S", "4a", 0, 0.4975, 0.7458]], "relaxed_in": "r²SCAN", "starting_structure": "a calculated one from the Alexandria database"}, "values": {"largest_longitudinal_e_C_per_m2": 0.4, "largest_longitudinal_d_pC_per_N": 9.5, "largest_shear_d_pC_per_N": 17.3, "size_of_hydrostatic_d_pC_per_N": 2.6, "largest_longitudinal_g_mV_m_per_N": 54.5, "largest_thickness_coupling_k2_percent": 1.1, "largest_shear_thickness_coupling_k2_percent": 3.1, "largest_clamped_film_e31f_C_per_m2": 0.54, "largest_harvesting_figure_GPa": 1.7, "e_C_per_m2": {"e15": -0.05, "e24": 0.33, "e31": -0.13, "e32": 0.45, "e33": -0.17}, "d_pC_per_N": {"d15": -1.2, "d24": 15.6, "d31": -2.8, "d32": 11.6, "d33": -6.2}, "elastic_constants_GPa": {"C11": 147, "C12": 50.6, "C13": 49.9, "C22": 77.0, "C23": 48.8, "C33": 96.6, "C44": 21.1, "C55": 42.7, "C66": 32.7}}, "ground_state": {"method": "r²SCAN", "program": "dft", "energy_above_hull_meV_per_atom": 48, "magnetic_order": "none"}, "notes_on_the_results": {"notes": ["The longitudinal e is largest in size along (x, y, z) = (0.00, 0.84, 0.54), at +0.40 C/m². Of that, −0.15 comes from the electrons with the atoms held, and +0.55 from the atoms' shifts.", "A plate's most nearly longitudinal thickness vibration has a coupling k² of up to 1.1%, with the plate's normal along (x, y, z) = (0.00, 0.87, 0.50). Along it, the static permittivity with the cell held is 19.0, and the stiffness against stretching is 83 GPa. A shear thickness vibration's k² is up to 3.1%, with the normal along (x, y, z) = (0.00, 0.52, 0.85). Its motion is along (x, y, z) = (0.00, 0.87, −0.48), with an e of 0.32 C/m² in size and a stiffness at zero field of 19.3 GPa. The static permittivity along that normal is 18.9.", "In a film that its substrate holds in the plane, the transverse coefficient e₃₁,f, which is the charge on its faces for a stretch in the plane, is up to 0.54 C/m² in size, with the film's normal along c. With that normal, e₃₁,f is +0.54 C/m² for a stretch along (x, y, z) = (0.00, 1.00, 0.00), against −0.04 for one across that. Of the +0.54, −0.05 comes from the electrons with the atoms held, and +0.59 from the atoms' shifts, to which the vibration at 108 cm⁻¹ (61% La and 31% S, by kinetic energy) gives +0.42. The harvesting figure e₃₁,f²/ε is up to 1.7 GPa, with the normal along c, where the film's relative permittivity is 18.9.", "In size, the largest longitudinal d is 9.5 pC/N, along (x, y, z) = (0.00, 0.85, 0.52). The largest voltage coefficient g of a plate with electrodes on its faces, which is d over the free crystal's permittivity, both along its normal, is 54.5 mV m/N, along (x, y, z) = (0.00, 0.85, 0.52). The largest shear coefficient of any cut is 17.3 pC/N in size, with the field along (x, y, z) = (0.00, 0.50, 0.86), and the shear in a plane that contains the field. The hydrostatic coefficient, which is the polarisation that an equal pressure on all sides gives, is 2.6 pC/N in size. For a field along the polar axis, in whichever sense gives the larger result, the least of the three principal strain coefficients is −6.2 pC/N."]}, "run_times": {"this_property": ["r²SCAN DFPT Γ-point phonons, permittivity and Born charges with their ground state (18 atoms, 40 k-points, further k-points of its own for the field's response): 72 s on 16 vCPUs (AMD EPYC).", "r²SCAN single point with Berry-phase polarisation, 7 runs (18 atoms, 243 k-points): 22 to 56 s each on 16 vCPUs, summing to 4.0 min.", "Together these used 83 vCPU-minutes."]}}